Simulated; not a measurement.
{"formula": "K2WOCl5", "space_group": "I4mm", "property": "magnetic ordering temperature, exchange couplings and magnons", "method": {"name": "r²SCAN+U+rVV10 (U = 3 eV on W) fit to collinear orders' energies, with a classical Monte Carlo", "program": "The DFT code and UppASD 6.0.2", "known_error": "On oxides and fluorides with a U it was mostly too low, and came within a quarter of the measured ordering temperature for 7 of 9 in our first test but only 1 of 11 in a second, where it gave 0.1 to 2 times the measured one, and it was far too high for a ferromagnetic iodide."}, "notes": ["The couplings are from the energies of collinear orders, with the relaxed crystal held. 12 runs were made, in cells of up to 36 atoms. The k-meshes have 16 to 36 points.", "The Curie–Weiss temperature is much rougher than an ordering temperature, and can have the wrong sign where couplings compete.", "A coupling's neighbours are the number of such pairs that an atom of its first site has, on average.", "With the same couplings, quantum spins S would have mean-field and Curie–Weiss temperatures (S + 1)/S times as large as these classical ones.", "With a U the couplings and magnons may still be too strong. Classical spins order too low, which can hide that in the temperature.", "The values leave out spin–orbit coupling.", "The remaining notes are on the crystal's structure and ground state.", "The magnetic orders were compared without spin–orbit coupling, which is strong on W, and can change which is lowest.", "r²SCAN+U+rVV10 can choose the wrong magnetic order, or give one to a crystal that really has none.", "A U can give moments to a compound with one d electron that really has none, as it does the metal SrVO₃, and VO₂, whose ions really pair."], "caution": "Some of these results are doubtful; see the notes after them.", "values": {"neel_temperature_K": 7.2, "mean_field_temperature_K": 18, "curie_weiss_temperature_K": -18, "model_keeps_the_order": true, "magnon_bandwidth_meV": 9.2, "fastest_magnon_speed_km_per_s": 6.8, "mean_spins_with_what_they_induce_μB": {"W": 1.0}, "chief_couplings": [{"pair": "W–W", "distance_Å": 6.93, "neighbours": 4, "spins": "opposed", "J_meV": -1.14}]}, "structure": {"cell": {"a": 6.925, "c": 9.291}, "sites": [["K", "4b", 0, 0.5, 0], ["W", "2a", 0, 0, 0.2273], ["O", "2a", 0, 0, 0.0436], ["Cl", "2a", 0, 0, 0.4976], ["Cl", "8c", 0.2442, 0.2442, 0.2522]], "relaxed_in": "r²SCAN+U+rVV10 (U = 3 eV on W)", "starting_structure": "a calculated one from the Alexandria database"}, "ground_state": {"method": "r²SCAN+U+rVV10", "program": "dft", "energy_above_hull_meV_per_atom": 0, "magnetic_order": "antiferromagnetic"}, "notes_on_the_results": {"notes": ["They are fitted to E = −Σ J e·e over pairs of unit vectors, so a positive J favours parallel spins. There are 3 couplings, out to 9.3 Å, which take in those of longer bonds. Of the couplings, 2 are too small to tell from none, and taken as none. The fit misses the energies by 0.01 meV per spin, where those energies span 4.6 meV per spin.", "All of one atom's couplings add up to: W +4.58 meV. In such a sum each counts as positive where it favours this order. In the model, parallel spins lie 4.6 meV per spin above this order, with the structure held.", "In the model this order is stable against every small turn, so no spiral, canting or other order lies lower.", "In one direction its order has next to no stiffness, since its layers or chains are hardly coupled or since couplings cancel, and a lone layer or chain of such spins never quite orders. So the Monte Carlo's figure is only an estimate: the temperature at which the order spreads across the finite sample that was simulated, or across one of its layers. Whether and where the real crystal orders would depend on its anisotropy and on quantum fluctuations, which are left out.", "The magnons are from linear spin-wave theory without anisotropy. The long waves' speed in the slowest direction couldn't be settled.", "The remaining notes are on the crystal's structure and ground state.", "The gap in r²SCAN+U+rVV10 may be too narrow, but a U on Mo or W can also open a gap in a crystal that is really a metal."]}, "run_times": {"this_property": ["r²SCAN+U+rVV10 single point, 4 runs (18 atoms, spin-polarised): from 31 s (32 k-points) to 43 s (36 k-points) on 4 vCPUs (Intel Xeon), summing to 2.5 min.", "r²SCAN+U+rVV10 single point, 8 runs (spin-polarised): from 11 s (18 atoms, 24 k-points) to 33 s (36 atoms, 16 k-points) on 16 vCPUs (Intel Xeon), summing to 2.9 min.", "UppASD, classical Heisenberg Monte Carlo temperature scan with the model's ground state and spin waves (2 spins and 4 couplings per cell, supercells of some thousands of spins): 36 s on 16 vCPUs (Intel Xeon).", "Together these used 66 vCPU-minutes."]}}